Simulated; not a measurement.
{"formula": "BaSnO3", "space_group": "R-3m", "property": "electric field gradients and quadrupole couplings", "method": {"name": "r²SCAN", "program": "dft", "known_error": "In our tests on 74 crystals, 83 quadrupole couplings of various elements lay typically 10% from the measured ones, and within 25% four times in five, though small ones can be far off."}, "notes": ["The gradients are for atoms at rest. Vzz is the tensor's principal value of largest size. A coupling is the size of eQVzz/h, for the isotope's tabulated quadrupole moment Q (Stone, IAEA, INDC(NDS)-0833, 2021). A site's number counts its element's sites in the structure's order.", "Spin–orbit coupling is left out, which can move the gradients at and beside Sn. In our tests it moved some heavy elements' by next to nothing, and Bi's in Bi₂Se₃ by over half.", "The remaining notes are on the crystal's structure and ground state.", "The gap in r²SCAN is typically 20 to 30% too narrow, by our tests."], "structure": {"cell": {"a": 5.927, "c": 22.816}, "sites": [["Ba", "3a", 0, 0, 0], ["Ba", "6c", 0, 0, 0.2131], ["Sn", "3b", 0, 0, 0.5], ["Sn", "6c", 0, 0, 0.3797], ["O", "9e", 0.5, 0, 0], ["O", "18h", 0.1545, 0.8455, 0.5584]], "relaxed_in": "r²SCAN", "starting_structure": "a calculated one from the Open Quantum Materials Database"}, "values": {"sites": {"Ba1": {"Vzz_1e21_V_per_m2": 1.95, "asymmetry": 0.0, "isotope": "137Ba", "quadrupole_coupling_size_MHz": 11.1, "highest_NQR_line_MHz": 5.57}, "Ba2": {"Vzz_1e21_V_per_m2": 6.28, "asymmetry": 0.0, "isotope": "137Ba", "quadrupole_coupling_size_MHz": 35.9, "highest_NQR_line_MHz": 17.9}, "Sn1": {"Vzz_1e21_V_per_m2": -6.26, "asymmetry": 0.0}, "Sn2": {"Vzz_1e21_V_per_m2": -1.19, "asymmetry": 0.0}, "O1": {"Vzz_1e21_V_per_m2": 10.1, "asymmetry": 0.05, "Vzz_axis": "towards a neighbouring Sn", "isotope": "17O", "quadrupole_coupling_size_MHz": 6.24, "highest_NQR_line_MHz": 1.87}, "O2": {"Vzz_1e21_V_per_m2": -5.67, "asymmetry": 0.59, "Vzz_axis": "at right angles to c", "isotope": "17O", "quadrupole_coupling_size_MHz": 3.51, "highest_NQR_line_MHz": 0.994}}}, "ground_state": {"method": "r²SCAN", "program": "dft", "energy_above_hull_meV_per_atom": 114, "magnetic_order": "none"}, "notes_on_the_results": {"notes": ["By Löwdin's projections, O1's p orbital along the axis of Vzz holds 1.53 electrons, and the two across it 1.79 each on average; O2's p orbital along the axis of Vzz holds 1.78 electrons, and the two across it 1.63 each on average. These counts move charge from anions to cations, so they compare only between sites with like neighbours, and to about 0.03 electron. In our tests such counts followed large changes of a gradient, but not always those of about 10%.", "The remaining notes are on the crystal's structure and ground state.", "The crystal lies 114 meV per atom above another structure of this formula, a measured one (COD 1538370) in space group Pm-3m."]}, "run_times": {"this_property": ["r²SCAN single point with electric field gradients (15 atoms, 196 k-points): 12 s on 4 vCPUs (AMD EPYC).", "r²SCAN single point (15 atoms, 196 k-points): 17 s on 4 vCPUs (AMD EPYC).", "Together these used 1.9 vCPU-minutes."]}}